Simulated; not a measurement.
{"formula": "MgInGaS4", "space_group": "I-4", "property": "electric field gradients and quadrupole couplings", "method": {"name": "r²SCAN", "program": "dft", "known_error": "In our tests on 74 crystals, 83 quadrupole couplings of various elements lay typically 10% from the measured ones, and within 25% four times in five, though small ones can be far off."}, "notes": ["The gradients are for atoms at rest. Vzz is the tensor's principal value of largest size. A coupling is the size of eQVzz/h, for the isotope's tabulated quadrupole moment Q (Stone, IAEA, INDC(NDS)-0833, 2021).", "Spin–orbit coupling is left out, which can move the gradients at and beside In. In our tests it moved some heavy elements' by next to nothing, and Bi's in Bi₂Se₃ by over half.", "The remaining notes are on the crystal's structure and ground state.", "The gap in r²SCAN is typically 20 to 30% too narrow, by our tests."], "values": {"sites": {"Mg": {"Vzz_1e21_V_per_m2": 0.62, "asymmetry": 0.0, "isotope": "25Mg", "quadrupole_coupling_size_MHz": 2.98, "highest_NQR_line_MHz": 0.895}, "In": {"Vzz_1e21_V_per_m2": -1.6, "asymmetry": 0.0, "isotope": "115In", "quadrupole_coupling_size_MHz": 29.8, "highest_NQR_line_MHz": 4.96}, "Ga": {"Vzz_1e21_V_per_m2": -0.184, "asymmetry": 0.0, "Vzz_axis": "along c", "isotope": "69Ga", "quadrupole_coupling_size_MHz": 0.76, "highest_NQR_line_MHz": 0.38}, "S": {"Vzz_1e21_V_per_m2": -9.8, "asymmetry": 0.79, "isotope": "33S", "quadrupole_coupling_size_MHz": 16.4, "highest_NQR_line_MHz": 9.03}}}, "structure": {"cell": {"a": 5.486, "c": 10.979}, "sites": [["Mg", "2a", 0, 0, 0], ["In", "2c", 0, 0.5, 0.25], ["Ga", "2b", 0, 0, 0.5], ["S", "8g", 0.2222, 0.251, 0.6242]], "relaxed_in": "r²SCAN", "starting_structure": "a calculated one, made by putting other elements into a structure from the Materials Project or the Crystallography Open Database and relaxing it with the learned potential PET-OMat"}, "ground_state": {"method": "r²SCAN", "program": "dft", "energy_above_hull_meV_per_atom": 28, "magnetic_order": "none"}, "notes_on_the_results": {"notes": ["By Löwdin's projections, Ga's p orbital along the axis of Vzz holds 0.55 electrons, and the two across it 0.57 each on average. These counts move charge from anions to cations, so they compare only between sites with like neighbours, and to about 0.03 electron. In our tests an imbalance of under 0.2 electron followed the gradient poorly."]}, "run_times": {"this_property": ["r²SCAN single point with electric field gradients (7 atoms, 245 k-points): 8 s on 4 vCPUs (AMD EPYC).", "r²SCAN single point (7 atoms, 245 k-points): 8 s on 4 vCPUs (AMD EPYC).", "Together these used 64 vCPU-seconds."]}}